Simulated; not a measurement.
{"formula": "YF3", "space_group": "P-3c1", "property": "dielectric response", "method": {"name": "r²SCAN perturbation theory, at 0 K", "program": "dft", "known_error": "In our tests against measurements, in r²SCAN, electronic permittivities of main-group and closed-shell compounds were typically 4% too high (65 crystals), and static ones under 20 were 4% off (85, mostly measured at room temperature)."}, "notes": ["The indices and the reflectance, at normal incidence, hold well below the gap and above the vibrations, and the polarisability is by Clausius and Mossotti's relation. A single permittivity is a mean over directions, and the single index and the reflectance follow from the mean electronic permittivity. The principal indices are listed lowest first, and the birefringence is their spread.", "Tensors have x along a and y in the plane of a and b, and a Born tensor is that of the atom at its site's listed position, with a row for each direction of the field. An element's sites are numbered in the structure's order.", "The listed frequencies are harmonic, at Γ and transverse, with each degenerate set given once. Stability away from Γ wasn't calculated.", "The remaining notes are on the crystal's structure and ground state.", "A real form can lie above another if it is made at high pressure or temperature. DFT can also misrank two forms, as r²SCAN puts rutile above anatase, and hcp Co above bcc.", "The gap of a halide in r²SCAN is typically 25 to 35% too narrow, by our tests."], "caution": "Some of these results are doubtful; see the notes after them.", "values": {"static_permittivity": 13.8, "electronic_permittivity": 2.65, "ionic_permittivity": 11.1, "refractive_index": 1.63, "principal_refractive_indices": [1.622, 1.633, 1.633], "birefringence": 0.011, "reflectance_below_the_gap": 0.057, "electronic_polarisability_Å3_per_formula_unit": 3.9, "static_permittivity_tensor": [[14.4, 0, 0], [0, 14.4, 0], [0, 0, 12.5]], "electronic_permittivity_tensor": [[2.67, 0, 0], [0, 2.67, 0], [0, 0, 2.63]], "born_charges_e": [{"site": "Y", "mean": 3.85, "tensor": [[3.73, 0, 0], [0, 4.0, -0.01], [0, -0.15, 3.82]]}, {"site": "F1", "mean": -1.28, "tensor": [[-1.56, 0, 0], [0, -1.56, 0], [0, 0, -0.72]]}, {"site": "F2", "mean": -1.28, "tensor": [[-1.53, -0.01, 0], [0.01, -1.53, 0], [0, 0, -0.78]]}, {"site": "F3", "mean": -1.29, "tensor": [[-1.34, 0.11, 0.19], [0.11, -0.99, 0.08], [0.16, 0.09, -1.53]]}], "infrared_active_frequencies_cm-1": [54, 136, 168, 188, 203, 212, 228, 234, 272, 274, 298, 343, 345, 371, 385, 412, 470], "permittivity_that_each_adds": [0.15, 1.94, 1.23, 2.22, 2.5, 1.13, 0.22, 0.34, 0.75, 0.05, 0.06, 0.08, 0.01, 0.17, 0.15, 0.12, 0.0], "other_optical_frequencies_cm-1": [25, 91, 99, 143, 155, 158, 172, 199, 203, 224, 224, 246, 250, 253, 271, 276, 326, 333, 343, 350, 354, 360, 391, 398, 411, 420, 438, 464, 486], "highest_polar_longitudinal_frequency_cm-1": 503}, "measured": ["Measured on YF3 (Pnma): electronic permittivity 2.289 (along a, 295 K, polarized infrared reflectance).", "Measured on YF3 (Pnma): electronic permittivity 2.397 (along b, 295 K, polarized infrared reflectance).", "Measured on YF3 (Pnma): highest zone-centre phonon 514 cm⁻¹ (295 K, polarized Raman).", "Measured on YF3 (Pnma): refractive index 1.46 (at 2500 nm).", "Measured on YF3 (Pnma): static permittivity 8.573 (along a, 295 K, polarized infrared reflectance)."], "structure": {"cell": {"a": 6.765, "c": 6.95}, "sites": [["Y", "6f", 0.3458, 0, 0.25], ["F", "2a", 0, 0, 0.25], ["F", "4d", "1/3", "2/3", 0.1822], ["F", "12g", 0.0675, 0.3742, 0.9211]], "relaxed_in": "r²SCAN", "starting_structure": "a calculated one from the Materials Project"}, "ground_state": {"method": "r²SCAN", "program": "dft", "energy_above_hull_meV_per_atom": 27, "magnetic_order": "none"}, "notes_on_the_results": {"notes": ["Of the 11.1 that the ions add to the mean permittivity, 2.50 comes from the vibration at 203 cm⁻¹ (kinetic energy 64% F and 36% Y), 2.22 from that at 188 cm⁻¹ (51% Y and 49% F) and 1.94 from that at 136 cm⁻¹ (65% Y and 35% F). The lowest vibration that adds 0.1 or more is at 54 cm⁻¹ (91% F), and adds 0.15. The polar vibrations' mean frequency, weighted by what each adds and taken over inverse squares, is 172 cm⁻¹.", "The lowest optical vibration's kinetic energy is 90% F, and the highest one's 99% F.", "The lowest vibration at Γ, at 25 cm⁻¹, is too near zero to tell whether the crystal would distort.", "The structure's symmetry forbids piezoelectricity.", "The remaining notes are on the crystal's structure and ground state.", "The crystal lies 27 meV per atom above another structure of this formula, a measured one (COD 4124705) in space group Pnma."]}, "run_times": {"this_property": ["r²SCAN DFPT Γ-point phonons, permittivity and Born charges with their ground state (24 atoms, 48 k-points, 48-point k-mesh for the density and further k-points of its own for the field's response): 49 s on 16 vCPUs (AMD EPYC)."]}}